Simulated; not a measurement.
{"material": "amorphous SiO₂/largely crystalline HfO₂ with an oxide layer of 75% Ca and 25% Li", "family": "dipole layers between amorphous silica and largely crystalline hafnia", "design": {"dopant": "Ca", "codopant": "Li", "share": 25}, "added_cations_1e14_per_cm2": {"Ca": 5.44, "Li": 1.81}, "method": "Learned potentials made this structure. NEP89 quenched the two films, and PET-MAD relaxed them, and then, with every mass set to 25 u, melted the middle of the stack at 5000 K, held it at 3200 K for 4.5 ps, cooled it to 1400 K in 9 ps and then to 100 K, and relaxed it. r²SCAN at 500 eV (PAW, Γ point, dipole correction) then relaxed it for up to 12 steps, towards 0.12 eV/Å. Atoms tagged 0 stayed where the potentials put them, and those tagged 2 moved as one body. The undoped stacks' and crystalline oxides' values were calculated beforehand in the DFT code, with the same PAW files. A threshold shift is the vacuum step of a blank, which is the same stack with a layer of HfO₂, less this stack's.", "check_against_measurements": "This method missed its check: for six elements, differences between mean shifts were 0.32 V off, where 0.25 was allowed and predicting no change gives 0.44. That supports a large change's direction, and not its size. The other quantities are unchecked. No measured shift was compared for Ca. No measured shift was compared for Li.", "limits": "There is no silicon channel, gate metal or fixed charge, and the layer was put at the interface by hand. The potentials have no explicit long-range electrostatics. PET-MAD's energies favour large dipoles more than r²SCAN's do, so it probably exaggerates differences between layers. The slab's free faces can set its gap. The melt's height is fixed by an assumed volume for each oxide, which the added thickness mostly repeats.", "note": "This is one small glass. Its step scatters from glass to glass by 0.6 to 1.2 V, depending on the layer, so only the mean of many is a prediction. A state's shares are as the DFT code divides it among the atoms, and another division would give other shares.", "zero_of_the_shifts": "The blank only adds HfO₂ to HfO₂, which should shift nothing, yet its vacuum step lies 0.26 ± 0.05 V from that of the stack with no layer, for an unknown cause. So the zero of these shifts is unsure by about that much, and those from the blank were mostly more negative than the measured ones.", "threshold_shift_of_all_cells_V": {"mean": -0.834, "standard_error": 0.082, "cells": 124, "mean_from_the_stack_with_no_layer": -0.563}, "r2SCAN": {"vacuum_step_hafnia_less_silica_eV": 0.555, "slab_gap_eV": 2.823, "highest_filled_state_shares": {"Si": 0.0, "O": 0.94, "Hf": 0.03, "Ca": 0.02, "Li": 0.0}, "lowest_empty_state_shares": {"Si": 0.3, "O": 0.64, "Hf": 0.0, "Ca": 0.01, "Li": 0.04}, "threshold_shift_V": -2.16, "largest_force_left_eV_per_angstrom": 0.093, "dopants": {"Ca": {"effective_coordination_number": 4.9, "oxygen_bond_angstrom": 2.338, "share_of_its_oxygens_on_Si": 0.54, "share_of_its_oxygens_on_Hf": 0.65}, "Li": {"effective_coordination_number": 2.15, "oxygen_bond_angstrom": 1.936, "share_of_its_oxygens_on_Si": 0.8, "share_of_its_oxygens_on_Hf": 0.2}}, "Si_O_Si_bridges": 41, "oxygens_on_one_Si": 14, "O_O_bonds": 0}, "structure_from_the_learned_potentials": {"cell_angstrom": [10.5, 10.5, 29.0], "elements": "Si Si O O Si O O Si O Si Si Si O O O O Si Si O O O O Si O O O O O Si O Si O O O O O Si O Si O Si O O O O O O O O O Si O Si Si Si Si O Si O O O O O Si Si O O O O O O Si O Hf O Hf O O O O O O O O O Hf O Hf Hf O O O O O O Hf Hf O Hf Hf O O O O O O Hf Hf O Hf Hf Hf O O Hf O Hf O O Hf O Hf O O Hf Hf O Hf O O O O O O Hf O O O O Hf O Hf O O O O O Ca O Ca Li Ca Li O O Ca Ca Ca O", "tags": "011000010001101000101101010110100101011010111000000101110001111011010101222121111121211212211212111121122221112122212222222212112221112211221111111111111111111", "positions_angstrom": [[4.136, 7.156, 6.615], [0.569, 0.913, 14.328], [7.748, 0.155, 11.58], [8.192, 3.64, 8.933], [0.783, 10.255, 6.267], [3.46, 0.611, 9.299], [5.888, 6.121, 8.834], [3.572, 7.598, 12.178], [10.328, 5.417, 8.212], [1.398, 2.364, 6.76], [1.23, 7.497, 6.186], [8.004, 8.029, 14.256], [9.744, 0.98, 13.297], [1.045, 3.868, 6.336], [3.661, 2.812, 10.765], [9.166, 0.664, 9.132], [3.33, 0.616, 7.692], [4.938, 7.411, 9.23], [3.831, 6.221, 12.905], [4.761, 0.127, 7.152], [6.374, 3.708, 10.749], [8.177, 7.221, 12.847], [5.347, 4.935, 7.811], [3.422, 0.472, 11.737], [4.253, 4.158, 8.721], [1.738, 10.472, 13.649], [7.31, 9.97, 7.368], [1.31, 6.103, 10.066], [0.781, 7.022, 11.292], [4.71, 5.647, 6.496], [8.054, 3.738, 10.515], [0.608, 2.029, 8.142], [0.932, 1.259, 5.632], [1.18, 1.451, 10.514], [3.703, 7.352, 8.174], [3.97, 8.925, 13.061], [5.804, 9.42, 7.436], [5.707, 1.745, 9.343], [8.96, 5.766, 12.699], [8.168, 1.87, 6.986], [10.32, 1.813, 9.626], [9.794, 10.191, 6.863], [1.195, 2.383, 14.701], [7.213, 1.607, 13.893], [4.234, 0.844, 14.204], [0.265, 6.257, 5.743], [1.03, 7.616, 7.815], [5.348, 8.243, 6.368], [2.071, 10.156, 7.285], [5.714, 8.797, 8.94], [7.937, 3.423, 7.36], [9.417, 2.692, 10.693], [8.584, 0.428, 7.61], [2.812, 1.407, 10.576], [5.06, 3.1, 9.845], [3.314, 10.422, 13.304], [6.418, 3.913, 7.183], [10.377, 4.962, 6.65], [2.784, 7.264, 5.758], [4.462, 7.643, 10.756], [1.992, 7.935, 11.797], [8.506, 5.087, 11.262], [8.803, 4.819, 13.929], [0.256, 6.779, 8.98], [8.16, 0.539, 13.08], [7.977, 9.644, 13.956], [2.973, 2.084, 7.062], [10.131, 7.773, 10.174], [0.846, 8.879, 5.416], [0.025, 6.277, 12.467], [8.918, 4.305, 6.405], [0.789, 3.814, 18.847], [3.561, 0.257, 23.52], [10.181, 7.255, 22.057], [6.047, 2.005, 21.757], [9.093, 5.767, 19.29], [6.044, 5.504, 21.764], [3.771, 5.136, 17.775], [6.154, 0.831, 16.409], [4.83, 0.412, 19.874], [7.926, 9.364, 17.545], [1.422, 5.074, 15.719], [0.796, 9.003, 21.764], [9.929, 3.634, 19.782], [0.793, 5.506, 21.77], [2.449, 3.462, 15.916], [10.317, 0.03, 20.009], [2.268, 2.006, 23.149], [6.172, 0.148, 18.322], [8.809, 3.754, 23.525], [8.77, 2.01, 21.561], [9.09, 5.899, 17.287], [0.203, 9.006, 18.1], [3.523, 2.012, 21.565], [7.658, 0.261, 19.697], [10.18, 3.755, 22.054], [3.619, 1.944, 19.337], [7.521, 4.383, 19.104], [5.586, 2.134, 15.083], [8.098, 2.333, 19.411], [6.046, 9.004, 21.761], [5.31, 9.013, 17.774], [2.45, 7.52, 18.843], [3.521, 9.003, 21.568], [3.559, 3.754, 23.523], [8.767, 5.504, 21.568], [2.267, 5.504, 23.153], [1.504, 9.117, 19.62], [4.62, 6.788, 19.856], [8.919, 9.127, 19.364], [2.266, 9.003, 23.152], [4.356, 7.383, 17.845], [8.809, 0.257, 23.515], [8.808, 7.255, 23.527], [7.516, 9.003, 23.149], [10.21, 7.447, 20.036], [10.184, 0.255, 22.048], [6.368, 3.754, 23.574], [3.518, 5.504, 21.567], [7.518, 2.006, 23.145], [3.558, 7.254, 23.522], [4.934, 0.255, 22.05], [6.37, 0.257, 23.574], [1.118, 3.753, 23.58], [3.016, 5.469, 19.587], [7.516, 5.503, 23.152], [0.865, 5.432, 18.757], [5.712, 4.22, 18.046], [1.121, 0.256, 23.575], [1.118, 7.257, 23.584], [6.368, 7.255, 23.577], [4.018, 3.672, 14.652], [2.297, 0.348, 19.069], [0.045, 0.247, 15.669], [4.93, 3.754, 22.049], [8.77, 9.001, 21.566], [6.2, 2.254, 18.666], [6.022, 6.223, 17.26], [0.796, 2.007, 21.761], [4.93, 7.253, 22.051], [6.22, 3.67, 16.208], [7.682, 7.372, 16.941], [7.855, 7.335, 19.084], [4.577, 3.844, 19.891], [3.65, 2.458, 17.378], [6.664, 7.57, 15.056], [0.819, 3.064, 17.439], [9.784, 4.239, 15.765], [2.094, 3.45, 19.721], [1.156, 7.123, 16.694], [8.998, 9.625, 10.586], [0.461, 0.83, 17.74], [3.557, 4.372, 12.918], [8.883, 1.825, 17.739], [9.108, 7.79, 15.416], [8.343, 0.378, 15.971], [5.667, 0.039, 10.716], [4.811, 6.095, 15.004], [3.367, 7.377, 16.161]]}, "structure_after_r2SCAN": {"cell_angstrom": [10.5, 10.5, 29.0], "elements": "Si Si O O Si O O Si O Si Si Si O O O O Si Si O O O O Si O O O O O Si O Si O O O O O Si O Si O Si O O O O O O O O O Si O Si Si Si Si O Si O O O O O Si Si O O O O O O Si O Hf O Hf O O O O O O O O O Hf O Hf Hf O O O O O O Hf Hf O Hf Hf O O O O O O Hf Hf O Hf Hf Hf O O Hf O Hf O O Hf O Hf O O Hf Hf O Hf O O O O O O Hf O O O O Hf O Hf O O O O O Ca O Ca Li Ca Li O O Ca Ca Ca O", "tags": "011000010001101000101101010110100101011010111000000101110001111011010101222121111121211212211212111121122221112122212222222212112221112211221111111111111111111", "positions_angstrom": [[4.136, 7.156, 6.615], [0.379, 0.582, 14.252], [7.705, -0.133, 11.464], [8.192, 3.64, 8.933], [0.783, 10.255, 6.267], [3.46, 0.611, 9.299], [5.888, 6.121, 8.834], [3.517, 7.458, 12.148], [10.328, 5.417, 8.212], [1.398, 2.364, 6.76], [1.23, 7.497, 6.186], [7.702, 7.754, 14.156], [9.408, 0.706, 13.429], [1.045, 3.868, 6.336], [3.652, 2.777, 10.768], [9.166, 0.664, 9.132], [3.33, 0.616, 7.692], [4.938, 7.411, 9.23], [3.721, 6.033, 12.788], [4.761, 0.127, 7.152], [6.367, 3.665, 10.746], [8.068, 7.045, 12.743], [5.347, 4.935, 7.811], [3.394, 0.426, 11.759], [4.253, 4.158, 8.721], [1.474, 10.255, 13.335], [7.31, 9.97, 7.368], [1.278, 6.051, 10.057], [0.736, 6.937, 11.303], [4.71, 5.647, 6.496], [8.038, 3.674, 10.511], [0.608, 2.029, 8.142], [0.932, 1.259, 5.632], [1.173, 1.429, 10.512], [3.703, 7.352, 8.174], [3.865, 8.791, 13.03], [5.804, 9.42, 7.436], [5.692, 1.729, 9.324], [8.919, 5.641, 12.662], [8.168, 1.87, 6.986], [10.318, 1.788, 9.629], [9.794, 10.191, 6.863], [0.952, 2.052, 14.633], [6.755, 1.33, 13.508], [3.817, 0.571, 14.367], [0.265, 6.257, 5.743], [1.03, 7.616, 7.815], [5.348, 8.243, 6.368], [2.071, 10.156, 7.285], [5.714, 8.797, 8.94], [7.937, 3.423, 7.36], [9.388, 2.631, 10.699], [8.584, 0.428, 7.61], [2.803, 1.37, 10.596], [5.049, 3.077, 9.846], [3.093, 10.228, 13.255], [6.418, 3.913, 7.183], [10.377, 4.962, 6.65], [2.784, 7.264, 5.758], [4.442, 7.599, 10.746], [1.953, 7.848, 11.76], [8.526, 5.031, 11.189], [8.744, 4.641, 13.843], [0.256, 6.779, 8.98], [7.875, 0.251, 13.013], [7.553, 9.366, 13.86], [2.973, 2.084, 7.062], [10.106, 7.729, 10.176], [0.846, 8.879, 5.416], [-0.023, 6.198, 12.473], [8.918, 4.305, 6.405], [0.577, 3.292, 18.746], [3.313, -0.278, 23.383], [9.933, 6.72, 21.92], [5.799, 1.471, 21.62], [8.917, 5.232, 19.146], [5.796, 4.97, 21.627], [3.495, 4.54, 17.57], [6.157, 0.379, 16.166], [4.636, -0.03, 19.749], [7.46, 8.77, 17.48], [1.193, 4.621, 15.627], [0.547, 8.468, 21.627], [9.709, 3.081, 19.646], [0.545, 4.971, 21.633], [2.326, 3.089, 15.885], [10.044, -0.513, 19.878], [2.02, 1.471, 23.012], [5.909, -0.308, 18.09], [8.561, 3.219, 23.388], [8.522, 1.476, 21.424], [8.912, 5.382, 17.103], [-0.132, 8.512, 17.944], [3.275, 1.478, 21.428], [7.37, -0.258, 19.557], [9.932, 3.22, 21.916], [3.347, 1.379, 19.23], [7.347, 3.868, 18.949], [5.383, 1.72, 15.006], [7.904, 1.766, 19.271], [5.797, 8.469, 21.624], [4.634, 8.82, 17.611], [2.19, 6.997, 18.693], [3.273, 8.468, 21.431], [3.311, 3.22, 23.386], [8.519, 4.969, 21.431], [2.019, 4.969, 23.016], [1.183, 8.549, 19.506], [4.404, 6.234, 19.65], [8.607, 8.62, 19.257], [2.018, 8.469, 23.015], [4.084, 7.012, 17.7], [8.561, -0.277, 23.378], [8.56, 6.72, 23.39], [7.268, 8.469, 23.012], [9.993, 6.942, 19.897], [9.936, -0.279, 21.911], [6.12, 3.219, 23.437], [3.27, 4.969, 21.43], [7.27, 1.471, 23.008], [3.31, 6.719, 23.384], [4.685, -0.279, 21.913], [6.122, -0.278, 23.437], [0.87, 3.219, 23.443], [2.823, 4.948, 19.421], [7.268, 4.969, 23.014], [0.628, 4.908, 18.656], [5.521, 3.734, 17.975], [0.872, -0.279, 23.438], [0.87, 6.722, 23.447], [6.12, 6.721, 23.44], [3.782, 3.352, 14.52], [2.038, -0.215, 19.028], [0.045, -0.255, 15.551], [4.682, 3.22, 21.912], [8.522, 8.466, 21.429], [6.044, 1.766, 18.45], [5.748, 5.828, 17.137], [0.548, 1.472, 21.624], [4.682, 6.718, 21.914], [5.975, 3.285, 16.085], [7.488, 6.802, 16.803], [7.664, 6.764, 18.924], [4.364, 3.313, 19.737], [3.466, 1.863, 17.255], [6.435, 7.089, 14.896], [0.628, 2.577, 17.324], [9.667, 3.683, 15.58], [1.872, 2.935, 19.621], [0.922, 6.625, 16.596], [8.992, 9.421, 10.559], [0.353, 0.336, 17.637], [3.307, 4.169, 12.839], [8.738, 1.185, 17.645], [8.811, 7.637, 15.336], [8.356, -0.391, 15.958], [5.62, 0.02, 10.75], [4.636, 5.595, 14.944], [3.128, 6.855, 16.023]]}, "run_times": ["melt and quench of 2 cells with the learned potential PET-MAD, 64 runs (159 atoms): 1,928 to 5,851 s each on 4 vCPUs (AMD EPYC, Intel Xeon).", "r²SCAN relaxation, 124 runs (159 atoms): 124 to 1,254 s each on 16 vCPUs (AMD EPYC, Intel Xeon).", "HSE06 single point, 4 runs (159 atoms): 362 to 1,818 s each on 16 vCPUs (AMD EPYC, Intel Xeon)."]}